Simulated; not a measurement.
{"formula": "MnRu3", "space_group": "P6_3/mmc", "property": "electric field gradients and quadrupole couplings", "method": {"name": "r²SCAN", "program": "dft", "known_error": "In our tests on 74 crystals, none a known magnet or with a U, 83 quadrupole couplings lay typically 10% from the measured ones, but small ones can be far off, and in four salts with nearly degenerate d orbitals Fe's Mössbauer splittings were mostly 1.6 to 3 times too large."}, "notes": ["The gradients are for atoms at rest. Vzz is the tensor's principal value of largest size. A coupling is the size of eQVzz/h, for the isotope's tabulated quadrupole moment Q (Stone, IAEA, INDC(NDS)-0833, 2021).", "The gradients are those of the magnetic state, whose order, uneven filling of the orbitals or slight distortion can give a site a gradient or an asymmetry that the structure's symmetry forbids. Where it makes a site's atoms differ, the largest is given. An NQR line leaves out the hyperfine field of that order, which would split it.", "The remaining notes are on the crystal's structure and ground state.", "r²SCAN can give a metal moments that are too large, or that the real one lacks, and can choose the wrong order."], "caution": "Some of these results are doubtful; see the notes after them.", "structure": {"cell": {"a": 5.383, "c": 4.296}, "sites": [["Mn", "2c", "1/3", "2/3", 0.25], ["Ru", "6h", 0.8325, 0.665, 0.25]], "relaxed_in": "r²SCAN", "starting_structure": "a calculated one from the Materials Project"}, "values": {"sites": {"Mn": {"Vzz_1e21_V_per_m2": -0.57, "asymmetry": 0.0, "Vzz_axis": "along c", "isotope": "55Mn", "quadrupole_coupling_size_MHz": 4.54, "highest_NQR_line_MHz": 1.36}, "Ru": {"Vzz_1e21_V_per_m2": -1.13, "asymmetry": 0.77, "isotope": "101Ru", "quadrupole_coupling_size_MHz": 12.6, "highest_NQR_line_MHz": 3.45}}}, "ground_state": {"method": "r²SCAN", "program": "dft", "energy_above_hull_meV_per_atom": 35, "magnetic_order": "ferrimagnetic"}, "notes_on_the_results": {"notes": ["By Löwdin's projections, Mn's d orbitals hold 5.57 electrons, and dxy + dx²−y² − (dxz + dyz)/2 − dz² is +0.02, with z along the axis of Vzz. These counts move charge from anions to cations, so they compare only between sites with like neighbours, and to about 0.03 electron. A positive imbalance makes Vzz more positive, but uneven p orbitals, which aren't counted, often outweigh it.", "At Ru, a coarser mesh of k-points may change the gradient by up to a quarter, or by 0.04 × 10²¹ V/m² where it is small.", "The remaining notes are on the crystal's structure and ground state.", "The ground state leaves out spin–orbit coupling, which is strong on Ru, and can change or remove the moments, and with them the order and any gap."]}, "run_times": {"this_property": ["r²SCAN single point with electric field gradients, 2 runs (8 atoms, spin-polarised): 36 s (2,160 k-points) and 59 s (4,275 k-points) on 16 vCPUs (AMD EPYC).", "r²SCAN single point (8 atoms, 972 k-points, spin-polarised): 80 s on 4 vCPUs (AMD EPYC).", "Together these used 31 vCPU-minutes."]}}